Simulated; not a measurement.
{"material": "amorphous SiO₂/largely crystalline HfO₂ with an oxide layer of 75% Dy and 25% Ce", "family": "dipole layers between amorphous silica and largely crystalline hafnia", "design": {"dopant": "Ce", "codopant": "Dy", "share": 75}, "added_cations_1e14_per_cm2": {"Ce": 1.81, "Dy": 5.44}, "method": "Learned potentials made this structure. NEP89 quenched the two films, and PET-MAD relaxed them, and then, with every mass set to 25 u, melted the middle of the stack at 5000 K, held it at 3200 K for 4.5 ps, cooled it to 1400 K in 9 ps and then to 100 K, and relaxed it. r²SCAN in our DFT code at 500 eV (PAW, Γ point, dipole correction) then relaxed it for up to 12 steps, towards 0.12 eV/Å. Atoms tagged 0 stayed where the potentials put them, and those tagged 2 moved as one body. The undoped stacks' and crystalline oxides' values were calculated beforehand in our DFT code, with the same PAW files. A threshold shift is the vacuum step of a blank, which is the same stack with a layer of HfO₂, less this stack's. The learned potential is poor for open 4f shells, so it melted Y in place of Dy, and only the DFT relaxation tells the two apart. There Dy is trivalent, with its 4f electrons held in the core, so their levels are left out of the gap.", "check_against_measurements": "This method missed its check: for six elements, differences between mean shifts were 0.32 V off, where 0.25 was allowed and predicting no change gives 0.44. That supports a large change's direction, and not its size. The other quantities are unchecked. No measured shift was compared for Ce. Measured with Dy alone, in other stacks: about −0.25 V from a 1 nm cap, of which an unknown share reached the interface (Van Elshocht et al., Journal of Vacuum Science and Technology B 27, 209, 2009).", "limits": "There is no silicon channel, gate metal or fixed charge, and the layer was put at the interface by hand. The potentials have no explicit long-range electrostatics. PET-MAD's energies favour large dipoles more than r²SCAN's do, so it probably exaggerates differences between layers. The slab's free faces can set its gap. The melt's height is fixed by an assumed volume for each oxide, which the added thickness mostly repeats.", "note": "This is one small glass. Its step scatters from glass to glass by 0.6 to 1.2 V, depending on the layer, so only the mean of many is a prediction. A state's shares are as our DFT code divides it among the atoms, and another division would give other shares.", "caution": "Some of these results are doubtful; see the notes after them.", "zero_of_the_shifts": "The blank only adds HfO₂ to HfO₂, which should shift nothing, yet its vacuum step lies 0.26 ± 0.05 V from that of the stack with no layer, for an unknown cause. So the zero of these shifts is unsure by about that much, and those from the blank were mostly more negative than the measured ones.", "threshold_shift_of_all_cells_V": {"mean": -0.515, "standard_error": 0.065, "cells": 123, "mean_from_the_stack_with_no_layer": -0.246}, "r2SCAN": {"vacuum_step_hafnia_less_silica_eV": -2.099, "slab_gap_eV": 1.403, "highest_filled_state_shares": {"O": 0.95, "Si": 0.02, "Hf": 0.01, "Dy": 0.02, "Ce": 0.0}, "lowest_empty_state_shares": {"O": 0.05, "Si": 0.0, "Hf": 0.0, "Dy": 0.0, "Ce": 0.95}, "threshold_shift_V": 0.27, "largest_force_left_eV_per_angstrom": 0.543, "dopants": {"Ce": {"effective_coordination_number": 4.63, "oxygen_bond_angstrom": 2.199, "share_of_its_oxygens_on_Si": 0.88, "share_of_its_oxygens_on_Hf": 0.0}, "Dy": {"effective_coordination_number": 5.49, "oxygen_bond_angstrom": 2.251, "share_of_its_oxygens_on_Si": 0.46, "share_of_its_oxygens_on_Hf": 0.64}}, "Si_O_Si_bridges": 39, "oxygens_on_one_Si": 18, "O_O_bonds": 0}, "structure_from_the_learned_potentials": {"cell_angstrom": [10.5, 10.5, 29.0], "elements": "O O Si O O Si O O O O Si Si O Si O O Si Si Si O Si O O O Si Si O O O O Si Si O O O O Si O O O O O Si O Si Si O Si O O O O Si O O O O O O O O Si O Si Si Si O O Si O O O O O Hf O O O O O O Hf Hf Hf Hf O Hf Hf O O O O O O O Hf O Hf O O O O O O Hf O Hf Hf O O Hf O Hf O O O O O Hf Hf Hf O O Hf O O O Hf O O O Hf Hf O O Hf O O O O Hf Hf O O O O O O O O Dy Ce Dy Ce O Dy O O Dy O Dy O Dy O O", "tags": "100111001101111001110010100101000110100000010100001100010110011111110101211221212111122111112222212112211222112221221111111122221112212212112222111111111111111111111", "positions_angstrom": [[9.911, 6.538, 11.939], [4.109, 6.675, 7.248], [1.584, 4.051, 7.771], [9.127, 4.701, 18.014], [6.857, 6.849, 13.536], [2.646, 5.245, 10.248], [2.352, 7.379, 5.495], [8.678, 5.124, 7.388], [2.101, 0.631, 9.792], [8.896, 3.634, 9.485], [1.629, 8.667, 6.215], [1.244, 4.15, 15.402], [9.379, 0.326, 11.636], [2.318, 8.089, 9.279], [5.237, 2.076, 12.613], [1.655, 8.47, 7.842], [7.398, 9.168, 8.304], [4.479, 9.135, 13.895], [0.93, 6.994, 11.904], [6.614, 10.381, 11.9], [3.836, 0.393, 6.073], [2.869, 3.189, 7.303], [4.46, 7.81, 12.96], [0.127, 3.354, 7.607], [5.458, 6.581, 12.705], [7.943, 5.652, 6.024], [7.91, 9.407, 5.204], [1.275, 8.171, 10.604], [6.96, 10.434, 7.384], [2.872, 6.601, 9.391], [5.672, 6.67, 7.668], [6.789, 10.482, 5.763], [5.194, 10.15, 5.523], [3.568, 9.105, 9.413], [8.78, 8.669, 14.654], [5.534, 3.272, 6.429], [9.877, 9.824, 14.818], [0.074, 8.82, 5.727], [6.182, 8.06, 8.364], [6.534, 6.389, 6.336], [7.602, 4.289, 5.152], [2.514, 9.981, 5.821], [3.943, 3.288, 6.074], [4.681, 0.778, 10.308], [9.007, 8.393, 5.93], [7.911, 0.206, 10.959], [3.984, 0.674, 7.678], [2.973, 6.073, 6.242], [8.116, 2.613, 7.055], [3.692, 1.853, 5.319], [1.926, 5.724, 11.604], [1.71, 4.274, 9.374], [9.042, 3.619, 7.903], [3.614, 4.779, 5.42], [7.008, 1.477, 5.119], [5.797, 6.5, 11.096], [8.846, 6.849, 5.377], [4.793, 5.245, 13.197], [5.633, 2.334, 16.035], [8.65, 8.45, 7.528], [5.913, 5.393, 8.636], [3.591, 0.241, 9.235], [9.026, 0.718, 14.979], [7.965, 3.168, 10.708], [5.173, 0.682, 11.88], [5.601, 5.147, 10.227], [2.749, 3.886, 14.958], [4.097, 4.562, 10.406], [7.038, 2.917, 5.889], [7.897, 9.621, 9.747], [1.665, 5.462, 6.993], [3.407, 8.98, 15.082], [0.478, 6.022, 23.875], [8.872, 2.558, 19.97], [2.639, 4.398, 19.768], [8.118, 7.763, 21.866], [5.398, 0.768, 22.061], [1.632, 7.686, 17.844], [8.162, 2.512, 23.82], [6.405, 1.016, 18.534], [0.472, 2.522, 23.88], [7.555, 4.526, 16.295], [5.359, 9.58, 18.444], [0.305, 6.022, 18.214], [7.156, 7.785, 15.364], [0.471, 9.525, 23.881], [6.87, 4.263, 23.448], [8.21, 7.774, 19.777], [4.12, 9.514, 20.232], [0.675, 2.842, 16.241], [0.349, 9.348, 16.031], [9.322, 5.994, 20.266], [8.118, 4.261, 21.862], [8.162, 9.508, 23.826], [5.397, 4.268, 22.058], [1.62, 7.773, 23.452], [0.147, 0.77, 22.064], [2.664, 0.62, 19.738], [2.868, 7.779, 21.865], [3.631, 2.528, 20.09], [0.933, 3.975, 18.814], [8.118, 0.76, 21.868], [5.397, 7.771, 22.06], [9.066, 0.589, 18.008], [5.256, 5.896, 18.356], [0.145, 7.773, 22.065], [4.282, 2.519, 22.347], [6.868, 7.764, 23.451], [6.13, 6.132, 16.568], [0.429, 10.354, 13.69], [1.618, 0.773, 23.455], [8.167, 6.007, 23.821], [9.533, 2.517, 22.349], [6.447, 4.069, 18.428], [5.721, 2.516, 23.875], [2.913, 9.524, 23.825], [3.843, 0.458, 18.108], [3.773, 4.516, 18.102], [8.022, 4.478, 19.686], [2.789, 7.779, 19.638], [10.146, 2.56, 17.886], [4.39, 7.767, 18.27], [9.334, 9.544, 20.217], [8.014, 0.6, 19.701], [2.869, 4.271, 21.862], [2.918, 6.023, 23.816], [2.916, 2.526, 23.824], [9.535, 6.017, 22.349], [8.401, 2.708, 16.774], [1.617, 9.39, 19.891], [4.061, 5.992, 20.213], [9.531, 9.52, 22.352], [6.867, 0.763, 23.452], [0.086, 4.236, 14.194], [5.725, 6.017, 23.872], [4.285, 6.02, 22.343], [6.839, 6.29, 19.582], [0.147, 4.268, 22.064], [1.54, 6.164, 19.858], [6.74, 9.118, 17.018], [1.623, 4.27, 23.45], [4.281, 9.52, 22.35], [5.72, 9.516, 23.878], [2.868, 0.777, 21.868], [8.523, 6.11, 15.536], [1.058, 5.562, 16.31], [4.046, 10.289, 12.754], [5.952, 9.309, 14.559], [6.653, 4.086, 10.791], [6.843, 9.315, 19.801], [0.196, 9.528, 18.224], [10.027, 2.143, 13.47], [1.774, 7.739, 15.394], [1.289, 10.426, 11.678], [1.351, 7.775, 13.248], [8.701, 5.444, 13.353], [7.542, 1.666, 10.351], [1.169, 1.913, 12.283], [4.803, 2.509, 17.942], [1.048, 1.198, 18.72], [4.839, 3.426, 14.167], [7.211, 4.006, 14.475], [7.277, 0.878, 16.271], [8.771, 3.383, 12.108], [9.449, 7.614, 18.228]]}, "structure_after_r2SCAN": {"cell_angstrom": [10.5, 10.5, 29.0], "elements": "O O Si O O Si O O O O Si Si O Si O O Si Si Si O Si O O O Si Si O O O O Si Si O O O O Si O O O O O Si O Si Si O Si O O O O Si O O O O O O O O Si O Si Si Si O O Si O O O O O Hf O O O O O O Hf Hf Hf Hf O Hf Hf O O O O O O O Hf O Hf O O O O O O Hf O Hf Hf O O Hf O Hf O O O O O Hf Hf Hf O O Hf O O O Hf O O O Hf Hf O O Hf O O O O Hf Hf O O O O O O O O Dy Ce Dy Ce O Dy O O Dy O Dy O Dy O O", "tags": "100111001101111001110010100101000110100000010100001100010110011111110101211221212111122111112222212112211222112221221111111122221112212212112222111111111111111111111", "positions_angstrom": [[9.849, 6.695, 11.751], [4.109, 6.675, 7.248], [1.584, 4.051, 7.771], [8.897, 4.631, 17.591], [6.858, 7.053, 13.379], [2.65, 5.239, 10.246], [2.352, 7.379, 5.495], [8.678, 5.124, 7.388], [1.876, 0.623, 9.359], [8.91, 3.647, 9.483], [1.629, 8.667, 6.215], [1.157, 4.218, 15.088], [9.133, 0.659, 11.475], [2.334, 8.078, 9.27], [5.191, 2.523, 12.21], [1.655, 8.47, 7.842], [7.398, 9.168, 8.304], [4.652, 9.491, 13.977], [0.898, 6.988, 11.868], [6.438, 10.647, 11.84], [3.836, 0.393, 6.073], [2.869, 3.189, 7.303], [4.713, 8.413, 12.768], [0.127, 3.354, 7.607], [5.392, 6.976, 12.622], [7.943, 5.652, 6.024], [7.91, 9.407, 5.204], [1.287, 8.177, 10.587], [6.96, 10.434, 7.384], [2.89, 6.598, 9.392], [5.672, 6.67, 7.668], [6.789, 10.482, 5.763], [5.194, 10.15, 5.523], [3.526, 9.146, 9.442], [8.863, 8.6, 14.588], [5.534, 3.272, 6.429], [9.989, 9.742, 14.48], [0.074, 8.82, 5.727], [6.182, 8.06, 8.364], [6.534, 6.389, 6.336], [7.602, 4.289, 5.152], [2.514, 9.981, 5.821], [3.943, 3.288, 6.074], [4.303, 0.856, 10.416], [9.007, 8.393, 5.93], [7.662, 0.444, 10.833], [3.984, 0.674, 7.678], [2.973, 6.073, 6.242], [8.116, 2.613, 7.055], [3.692, 1.853, 5.319], [1.834, 5.684, 11.544], [1.75, 4.246, 9.368], [9.042, 3.619, 7.903], [3.614, 4.779, 5.42], [7.008, 1.477, 5.119], [5.63, 6.716, 11.018], [8.846, 6.849, 5.377], [4.5, 5.851, 13.284], [5.686, 2.623, 15.61], [8.65, 8.45, 7.528], [5.913, 5.393, 8.636], [3.462, 0.267, 9.177], [9.145, 0.636, 14.693], [7.891, 3.289, 10.668], [5.021, 1.003, 11.88], [5.582, 5.295, 10.237], [2.675, 3.965, 14.672], [4.124, 4.608, 10.467], [7.038, 2.917, 5.889], [7.804, 9.737, 9.747], [1.665, 5.462, 6.993], [3.634, 9.071, 15.125], [0.204, 6.048, 23.374], [8.629, 2.559, 19.506], [2.419, 4.398, 19.289], [7.844, 7.789, 21.365], [5.124, 0.794, 21.56], [1.374, 7.681, 17.496], [7.889, 2.538, 23.319], [6.215, 0.946, 17.91], [0.199, 2.548, 23.379], [7.284, 4.39, 15.892], [5.122, 9.552, 18.043], [0.017, 6.024, 17.855], [7.264, 7.665, 15.308], [0.197, 9.551, 23.38], [6.596, 4.289, 22.947], [7.825, 7.868, 19.152], [3.867, 9.522, 19.729], [0.586, 2.827, 15.808], [0.57, 9.435, 15.644], [9.048, 6.077, 19.742], [7.844, 4.287, 21.361], [7.888, 9.534, 23.325], [5.123, 4.294, 21.557], [1.346, 7.799, 22.951], [-0.126, 0.796, 21.563], [2.444, 0.65, 19.242], [2.594, 7.805, 21.364], [3.42, 2.535, 19.617], [0.692, 3.961, 18.411], [7.844, 0.786, 21.367], [5.123, 7.797, 21.559], [8.844, 0.62, 17.528], [5.024, 5.895, 17.913], [-0.128, 7.799, 21.564], [4.008, 2.545, 21.846], [6.595, 7.79, 22.95], [5.947, 6.077, 16.169], [0.377, 10.179, 13.173], [1.344, 0.799, 22.954], [7.893, 6.033, 23.32], [9.26, 2.543, 21.848], [6.237, 4.016, 18.002], [5.447, 2.542, 23.374], [2.64, 9.55, 23.324], [3.651, 0.484, 17.632], [3.57, 4.495, 17.632], [7.779, 4.51, 19.247], [2.526, 7.778, 19.194], [9.98, 2.575, 17.434], [4.117, 7.743, 17.81], [9.047, 9.559, 19.689], [7.768, 0.625, 19.222], [2.595, 4.297, 21.361], [2.645, 6.049, 23.315], [2.642, 2.552, 23.322], [9.262, 6.043, 21.848], [8.413, 2.734, 16.093], [1.378, 9.428, 19.44], [3.809, 5.999, 19.738], [9.258, 9.546, 21.851], [6.593, 0.789, 22.951], [0.031, 4.332, 13.865], [5.451, 6.043, 23.371], [4.012, 6.046, 21.842], [6.563, 6.27, 19.173], [-0.126, 4.294, 21.563], [1.294, 6.142, 19.45], [6.804, 8.614, 17.159], [1.349, 4.296, 22.949], [4.007, 9.546, 21.849], [5.446, 9.542, 23.377], [2.594, 0.803, 21.367], [8.437, 5.996, 15.319], [0.952, 5.553, 16.047], [4.22, 10.841, 13.157], [6.112, 9.624, 14.739], [6.802, 4.458, 10.887], [6.505, 9.461, 19.537], [-0.023, 9.531, 17.781], [10.104, 2.167, 13.294], [2.005, 7.729, 15.281], [0.794, 10.534, 11.076], [1.35, 7.56, 13.287], [8.612, 5.503, 13.085], [7.253, 1.884, 10.201], [1.093, 1.901, 11.907], [4.611, 2.507, 17.425], [0.83, 1.211, 18.252], [4.721, 3.794, 13.806], [6.957, 4.26, 13.998], [7.241, 0.885, 15.826], [8.722, 3.374, 12.054], [9.228, 7.634, 17.724]]}, "notes_on_the_results": {"known_limit": "Where our DFT code holds a lanthanide's 4f shell in the core, it uses pslibrary's PAW files with an added f projector. That projector was set by agreement with VASP, so a repeat in VASP isn't wholly independent. "}, "run_times": ["melt and quench of 2 cells with the learned potential PET-MAD, 64 runs (165 atoms): 2,135 to 6,013 s each on 4 vCPUs (AMD EPYC, Intel Xeon).", "r²SCAN relaxation in our DFT code, 128 runs (165 atoms): 300 to 4,334 s each on 16 vCPUs (AMD EPYC, Intel Xeon).", "HSE06 single point in our DFT code, 4 runs (165 atoms): 596 to 1,143 s each on 16 vCPUs (AMD EPYC, Intel Xeon)."]}